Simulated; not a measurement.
{"formula": "La5Si2Te", "space_group": "I4/mcm", "property": "a calculation that gave no result", "of": {"calculation": "the spins' linear response", "settings": {"transition": "Curie", "functional": "r2SCAN"}}, "method": {"name": "the spins' linear response, for the crystal as relaxed in r²SCAN", "program": "dft"}, "notes": ["The remaining notes are on the crystal's structure and ground state.", "r²SCAN can give a metal moments that are too large, or that the real one lacks, and can choose the wrong order."], "caution": "The crystal's structure or ground state is in some doubt; see the notes after the results.", "structure": {"cell": {"a": 8.098, "c": 14.737}, "sites": [["La", "4c", 0, 0, 0], ["La", "16l", 0.1698, 0.6698, 0.1373], ["Si", "8h", 0.3817, 0.8817, 0], ["Te", "4a", 0, 0, 0.25]], "relaxed_in": "r²SCAN", "starting_structure": "a calculated one from the Alexandria database"}, "ground_state": {"method": "r²SCAN", "program": "dft", "energy_above_hull_meV_per_atom": 42, "magnetic_order": "ferromagnetic"}, "notes_on_the_results": {"notes": ["The calculation in r²SCAN gave no ordering temperature. The response couldn't be completed, as happens where a moment dies on the finer mesh or the state is unstable, so there are no values.", "The remaining notes are on the crystal's structure and ground state.", "Started from a learned potential's guess instead, DFT relaxes the crystal into another form, with space group I4/mcm and 30.65 Å³ per atom, which is 8 meV per atom lower, and which the energy above the hull doesn't count."]}, "run_times": {"this_calculation": ["r²SCAN single point (16 atoms, 32 k-points, spin-polarised, light settings): 32 s on 4 vCPUs (AMD EPYC).", "r²SCAN single point with exchange couplings, stopped by an error (16 atoms, 6×6×6 k-mesh, spin-polarised): 9.3 min on 16 vCPUs (AMD EPYC).", "Together these used 2.5 vCPU-hours."]}}